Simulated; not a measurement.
{"conductor": "Al3Sc (L12)", "boundary": "Σ5 (210)[001] symmetric tilt boundary", "disorientation_deg": 36.9, "guest": "Sc in place of Al", "series": ["The resistance that guests add to the Σ5 (210)[001] symmetric tilt boundary of Al3Sc (L12)", "The resistance that Sc adds to conductors' grain boundaries"], "method": "Landauer transmission at zero bias between two semi-infinite perfect crystals, from plane-wave PAW DFT in our DFT code, in r²SCAN, PBEsol and LAK (the meta-GGA of Lebeda, Aschebrock and Kümmel), all on one structure. The junction's potential comes from a slab of 106 atoms, with about 15 Å or more of each crystal, k-points that span 38 Å or more, a Gaussian smearing of 0.1 eV and no search for lower electronic states. Each crystal's potential comes from a bulk run of its own. The plane waves fade out smoothly around 330 eV in r²SCAN, 300 eV in PBEsol and 570 eV in LAK. The conductance per area, G, is averaged over the electrons' energies at 300 K, with the atoms at rest, and is summed over 835 inequivalent k-points in r²SCAN, which the program refined. With G₁ and G₂ the perfect crystals' ballistic conductances, the specific resistance is 1/G − (1/G₁ + 1/G₂)/2, a formula that takes the arriving electrons' directions to be randomised. 1 fΩ m² is 10⁻¹⁵ Ω m². Those sizes and methods are of the cell with 2.68 guests per nm². The clean boundary has the same cutoffs, in its own repeat.", "structure_found_by": "The clean boundary is flat, ordered and at 0 K. 1,721 trials on interatomic potentials, ranked by the learned potential PET-MAD, proposed its forms, at the crystal's own composition. r²SCAN relaxed the best in a periodic bicrystal, whose boundaries are about 13 Å apart, and this is the lowest that ended soundly, or the simplest that ties with it. It was then set between two perfect crystals at r²SCAN's lattice, which were held at the offset of that bicrystal's grains, and r²SCAN relaxed the 20 Å between them again, in a slab with about 7 Å or more of each. At 0.89 guests per nm², a learned potential proposed the guest's sites, r²SCAN relaxed 7 of them, and the lowest sound one was taken. Each denser cell starts from that site in a smaller repeat, with no new search, so it needn't be the lowest form at its coverage, and whether it would form wasn't calculated. Every cell was relaxed as a bicrystal with guests at one of its two boundaries, whose grains could part and slide, and then between perfect crystals as the clean one was. The guests are an ordered array, and not a random one. The dilute guest had no moment over 0.1 μB, so no cell has spin.", "tests": "On 15 ordered grain boundaries in 11 conductors, 25 Å of each crystal in the slab changed the resistance by at most 0.5%. Relaxing a region about 10 Å thicker around each of those boundaries changed its resistance by at most 2%. As a second code, SIESTA with TBtrans repeated 200 of our smaller ordered boundaries in PBEsol, on the same structures and by the same formula. Of those, 95 had a guest, and 183 were drawn at random. It gave no result on 2 more. Our DFT code's whole resistance differed from SIESTA's by a median 1.3%, and by at most 20%. In seven null tests, in which the guest was the host's own atom in a shaken supercell, the resistance came within 1.5% of the clean boundary's, and our margin for a real change is twice that. Without the refined run, what the guests add in the main method moved by a median 0.2% of the clean boundary's resistance, and by at most 3%, in 51 cells of 19 cases. A null test at copper's coherent twin was then 3.6% off, so without that run the margin is 7% at a boundary that reflects under a tenth.", "lab_check": "We found no usable measurement of what a known amount of an impurity adds to a boundary's resistance. On elemental metals' clean boundaries this method missed its lab check, as in earlier studies, since real polycrystals resisted up to several times as much.", "the_dilute_site": {"about": "In r²SCAN, PBEsol and RPBE, on r²SCAN's structures, scaled to each method's lattice, at a fixed length and at 0 K. A negative energy favours the boundary over the guest's lowest such site in the bulk. In 20 tests, twice the area moved such an energy by about 0.04 eV on average (3 to 6% of the mean size), and by 0.2 eV at most. The lab check above isn't of these energies.", "sort": "in place of Al", "distance_from_the_boundary's_plane_A": 2.77, "segregation_energy_eV": {"r²SCAN": -0.58, "PBEsol": -0.55, "RPBE": -0.52}}, "by_coverage": [{"guests_per_nm2": 0.89, "guests'_spacing_along_their_rows_and_between_those_A": [9.1, 12.3], "doubts": ["Some of these results are doubtful; see the notes after them."], "results": {"r²SCAN": {"specific_resistance_fOhm_m2": 1.79, "conductance_per_fOhm_m2": 0.2838, "perfect_crystal's_ballistic_conductance_per_fOhm_m2": 0.576, "percent_of_channels_reflected": 50.7, "program's_estimate_of_the_k_sum's_error_in_the_conductance_percent": 1.0}, "PBEsol": {"specific_resistance_fOhm_m2": 1.73, "conductance_per_fOhm_m2": 0.289, "perfect_crystal's_ballistic_conductance_per_fOhm_m2": 0.579, "percent_of_channels_reflected": 50.1, "program's_estimate_of_the_k_sum's_error_in_the_conductance_percent": 0.9}, "LAK": {"specific_resistance_fOhm_m2": 1.82, "conductance_per_fOhm_m2": 0.2811, "perfect_crystal's_ballistic_conductance_per_fOhm_m2": 0.575, "percent_of_channels_reflected": 51.1, "program's_estimate_of_the_k_sum's_error_in_the_conductance_percent": 0.9}}, "clean_boundary's_specific_resistance_fOhm_m2": {"r²SCAN": 1.54, "PBEsol": 1.48, "LAK": 1.56}, "added_resistance_fOhm_m2": {"r²SCAN": 0.25, "PBEsol": 0.25, "LAK": 0.26}, "added_as_percent_of_the_clean": {"r²SCAN": 16, "PBEsol": 17, "LAK": 16}, "agreement": "All 3 methods with a value have it raise the resistance, by 16% to 17%.", "in_r²SCAN": {"guest's_neighbours_within_1.25_times_its_shortest_bonds_A": {"Al": [2.82, 2.84, 2.85, 2.85, 2.89, 2.97, 2.97, 3.02], "Sc": [3.03, 3.03, 3.2, 3.2]}, "widening_over_the_clean_boundary_A": 0.05, "grains'_slide_from_the_start_A": 0.02, "largest_change_in_a_distance_under_3.5_A_from_the_start_A": 0.02, "guest's_Bader_charge_e": "left out, as the program doubted its basins"}, "notes_on_the_results": {"doubts": ["In r²SCAN and PBEsol and LAK this cell or the clean one lacks the second, refined self-consistent run, so their difference is less sure."]}}, {"guests_per_nm2": 2.68, "guests'_spacing_along_their_rows_and_between_those_A": [4.1, 9.1], "doubts": ["Some of these results are doubtful; see the notes after them."], "results": {"r²SCAN": {"specific_resistance_fOhm_m2": 2.06, "conductance_per_fOhm_m2": 0.2633, "perfect_crystal's_ballistic_conductance_per_fOhm_m2": 0.576, "percent_of_channels_reflected": 54.3, "program's_estimate_of_the_k_sum's_error_in_the_conductance_percent": 0.7}, "PBEsol": {"specific_resistance_fOhm_m2": 2.0, "conductance_per_fOhm_m2": 0.2684, "perfect_crystal's_ballistic_conductance_per_fOhm_m2": 0.579, "percent_of_channels_reflected": 53.6, "program's_estimate_of_the_k_sum's_error_in_the_conductance_percent": 0.7}, "LAK": {"specific_resistance_fOhm_m2": 2.11, "conductance_per_fOhm_m2": 0.2598, "perfect_crystal's_ballistic_conductance_per_fOhm_m2": 0.575, "percent_of_channels_reflected": 54.8, "program's_estimate_of_the_k_sum's_error_in_the_conductance_percent": 0.6}}, "clean_boundary's_specific_resistance_fOhm_m2": {"r²SCAN": 1.54, "PBEsol": 1.48, "LAK": 1.56}, "added_resistance_fOhm_m2": {"r²SCAN": 0.53, "PBEsol": 0.52, "LAK": 0.55}, "added_as_percent_of_the_clean": {"r²SCAN": 34, "PBEsol": 35, "LAK": 35}, "agreement": "All 3 methods with a value have it raise the resistance, by 34% to 35%.", "in_r²SCAN": {"guest's_neighbours_within_1.25_times_its_shortest_bonds_A": {"Al": [2.84, 2.84, 2.85, 2.87, 2.93, 2.97, 2.97, 3.07], "Sc": [3.07, 3.07, 3.23, 3.23]}, "widening_over_the_clean_boundary_A": 0.14, "grains'_slide_from_the_start_A": 0.05, "largest_change_in_a_distance_under_3.5_A_from_the_start_A": 0.1, "guest's_Bader_charge_e": "left out, as the program doubted its basins"}, "notes_on_the_results": {"doubts": ["In r²SCAN and PBEsol and LAK this cell or the clean one lacks the second, refined self-consistent run, so their difference is less sure."]}}], "the_boundary": {"about": "In r²SCAN, for the clean boundary in the periodic bicrystal. A bond joins unlike atoms within 3.61 Å. An atom is disturbed if its neighbours lie, as a root mean square, over a tenth of the shortest bond from their places in either grain.", "lattice_constants_A": [4.087, 4.087, 4.087], "energy_J_m2": 0.9, "excess_volume_A3_per_A2": 0.41, "repeat's_area_A2": 37.3, "the_boundary's_plane_is": "a glide plane", "disturbed_atoms_per_nm2": 26.8, "net_bonds_missing_per_nm2": 0.0, "shortest_distances_A": {"bicrystal": {"Al–Al": 2.56, "Al–Sc": 2.85, "Sc–Sc": 4.0}, "bulk": {"Al–Al": 2.89, "Al–Sc": 2.89, "Sc–Sc": 4.09}}}, "structure_at_2.68_guests_per_nm2": {"guest's_place_among_the_atoms_between_counted_from_0": 15, "repeat_in_the_plane_A": [[4.0866, 0.0, 0.0], [0.0, 9.1379, 0.0]], "lower_crystal": {"fills_the_heights_below_A": 3.398, "vectors_A": [[4.0866, 0.0, 0.0], [0.0, 9.1379, 0.0], [0.0, -3.6552, 1.8276]], "atoms_A": [["Sc", 0.0, 6.846, 6.596], ["Al", 2.043, 5.018, 7.51], ["Al", 2.043, 7.76, 8.424], ["Al", 0.0, 5.932, 9.338]]}, "atoms_between_A": [["Al", 0.0, 7.757, 3.859], ["Al", 2.043, 3.193, 3.865], ["Al", 2.043, 5.931, 4.784], ["Sc", 0.0, 1.371, 4.764], ["Al", 0.0, 4.118, 5.706], ["Al", 2.043, 8.67, 5.674], ["Al", 2.043, 2.284, 6.579], ["Sc", 0.0, 6.847, 6.61], ["Al", 0.0, 0.436, 7.511], ["Al", 2.043, 5.023, 7.615], ["Sc", 0.0, 3.142, 8.41], ["Al", 2.043, 7.761, 8.421], ["Al", 2.043, 1.354, 9.315], ["Al", 0.0, 5.893, 9.451], ["Sc", 0.0, 8.714, 10.254], ["Sc", 2.043, 4.021, 10.519], ["Al", 2.043, 6.853, 10.995], ["Al", 0.0, 2.284, 11.462], ["Al", 2.043, 0.591, 11.996], ["Sc", 0.0, 5.47, 12.555], ["Al", 2.043, 2.999, 13.182], ["Al", 2.043, 7.608, 13.515], ["Sc", 0.0, 0.556, 14.207], ["Al", 2.043, 5.136, 14.594], ["Al", 0.0, 6.844, 15.265], ["Al", 2.043, 2.14, 15.577], ["Al", 2.043, 8.617, 16.183], ["Sc", 0.0, 4.061, 16.262], ["Al", 0.0, 1.287, 17.15], ["Al", 2.043, 5.884, 17.208], ["Sc", 0.0, 7.704, 18.072], ["Al", 2.043, 3.155, 18.117], ["Al", 2.043, 0.396, 18.978], ["Al", 0.0, 4.967, 19.002], ["Sc", 0.0, 2.216, 19.911], ["Al", 2.043, 6.808, 19.917], ["Al", 0.0, 8.623, 20.819], ["Al", 2.043, 4.048, 20.845], ["Al", 2.043, 1.309, 21.742], ["Sc", 0.0, 5.883, 21.742], ["Al", 0.0, 3.136, 22.658], ["Al", 2.043, 7.71, 22.647]], "upper_crystal": {"fills_the_heights_above_A": 23.118, "vectors_A": [[-4.0866, 0.0, 0.0], [0.0, -9.1379, 0.0], [0.0, 3.6552, 1.8276]], "atoms_A": [["Sc", 4.087, 7.708, 18.092], ["Al", 2.043, 9.536, 19.005], ["Al", 2.043, 6.795, 19.919], ["Al", 4.087, 8.622, 20.833]]}}, "run_times": ["r²SCAN relaxation between two leads, in our DFT code (74 atoms): 8 s on one H200.", "r²SCAN relaxation of a bicrystal and its third vector, in our DFT code (168 atoms): 173 s on 32 vCPUs (AMD EPYC 9755).", "r²SCAN relaxation of a bicrystal and its third vector, in our DFT code (168 atoms): 9 s on one H200.", "r²SCAN relaxation between two leads, in our DFT code, 2 runs (74 to 222 atoms): 59 to 311 s each on 32 vCPUs (AMD EPYC 9755).", "r²SCAN transmission in our DFT code (318 atoms): 309 s on one H100.", "PBEsol transmission in our DFT code (318 atoms): 252 s on one H100.", "LAK transmission in our DFT code (318 atoms): 526 s on one H100.", "r²SCAN transmission in our DFT code, 2 runs (106 atoms): 943 to 1,408 s each on 32 vCPUs (AMD EPYC 9755, Intel Xeon).", "PBEsol transmission in our DFT code, 2 runs (106 atoms): 257 to 629 s each on 32 vCPUs (AMD EPYC).", "LAK transmission in our DFT code, 2 runs (106 atoms): 768 to 2,211 s each on 32 vCPUs (AMD EPYC, Intel Xeon).", "r²SCAN relaxation of a bicrystal and its third vector, in our DFT code, 2 runs (56 atoms): 24 to 100 s each on 16 vCPUs (AMD EPYC, Intel Xeon)."]}